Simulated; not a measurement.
{"formula": "Ba4Cu3Zn", "space_group": "Pmm2", "property": "optical response and colour of a metal", "method": {"name": "r²SCAN", "program": "dft", "known_error": "In our tests on 21 metals, its reflectance near 633 nm missed the measured one by 4 percentage points in the median, but by 19 to 28 in copper, TiN and AuAl₂, and in an earlier test by 38 in VN."}, "notes": ["The spectrum is that of independent particles, without local fields or spin–orbit coupling. The free electrons' damping isn't calculated, but taken as 0.1 eV. The transitions between bands are smeared by 0.1 eV, and their lifetimes, which would smooth peaks and dips, are left out.", "A reflectance is a flat surface's at normal incidence, and the colour is that of its mirror reflection in daylight. They and ε are means over polarisations. The film is free-standing and has that mean ε, and the sunlight is AM1.5G. The sphere is far smaller than the wavelength, and a value for a range is a mean over photon energy.", "r²SCAN puts the filled d bands of Cu too high, so any transitions from them begin too low, in a true metal by some tenths of an eV. Local fields would change ε most for light polarised perpendicular to its layers.", "The lowest plasmon is taken as the first energy at which ε₁ rises through zero with an ε₂ under 2, or under 5 if that zero is sharp. The strongest peak of energy loss can lie far higher."], "values": {"unscreened_plasma_energy_of_free_electrons_eV": 2.78, "least_unscreened_plasma_energy_over_polarisations_eV": 2.41, "polarisation_of_plasmon_and_onset": "along a", "lowest_plasmon_eV": 6.8, "interband_onset_eV": null, "reflectance_percent": {"450 nm": 45, "550 nm": 59, "633 nm": 62, "650 nm": 62}, "permittivity_at_633_nm": {"ε1": -8.1, "ε2": 11}, "interband_ε2": {"0.5 eV": 50, "0.75 eV": 48, "1 eV": 26, "1.25 eV": 20, "1.5 eV": 19, "2 eV": 10, "3 eV": 4.6, "5 eV": 2.4}, "plasmonic_quality_−ε1/ε2_at_633_nm": 0.75, "colour_CIELAB": {"L*": 81, "a*": -2, "b*": 13, "C*": 13}, "sunlight_absorbed_by_an_opaque_piece_percent": 40, "daylight_through_a_10_nm_film_percent": 46, "width_of_hyperbolic_range_eV": 0.0, "absorption_of_a_small_sphere_in_water_um2_per_um3": {"400 to 700 nm": 38, "700 to 1350 nm": 7.3}, "mean_interband_ε2_from_800_to_2500_nm": 32}, "structure": {"cell": {"a": 4.45, "b": 4.448, "c": 14.404}, "sites": [["Ba", "1a", 0, 0, 0], ["Ba", "1b", 0, 0.5, 0.4895], ["Ba", "1c", 0.5, 0, 0.7296], ["Ba", "1d", 0.5, 0.5, 0.2368], ["Cu", "1a", 0, 0, 0.3262], ["Cu", "1b", 0, 0.5, 0.8267], ["Cu", "1c", 0.5, 0, 0.4001], ["Zn", "1d", 0.5, 0.5, 0.9066]], "relaxed_in": "r²SCAN", "starting_structure": "a calculated one from the Alexandria database"}, "ground_state": {"method": "r²SCAN", "program": "dft", "energy_above_hull_meV_per_atom": 50, "magnetic_order": "none"}, "notes_on_the_results": {"notes": ["The free electrons' plasma energy is 2.78 eV (3.1 along a, 2.4 along b and 2.8 along c). The plasmon is given for light polarised along a, where the crystal conducts best. That polarisation's ε₁ first rises through zero at 0.47 eV, but with an ε₂ of 60 that is too damped to count as a plasmon. The lowest zero that is sharp, or has little loss, is the plasmon at 6.80 eV. By axis, the lowest plasmons are: 6.80 eV (a zero at 0.47 eV is too damped) along a, none under 8 eV (a zero at 0.39 eV is too damped) along b and 7.24 eV (a zero at 2.78 eV is too damped) along c.", "Up to 8 eV, the mean ε₂ of the transitions between bands has a local peak of 5.4 at 3.4 eV. For light polarised along a, the ε₂ of the transitions between bands is already over 1 at 0.3 eV, the lowest energy that is looked at, so no onset is given. A clear window, in which it stays under 1 just above the plasmon, is looked for only where the plasmon lies under 5 eV.", "At 633 nm, by axis, ε is −12 + 14i along a, −8.0 + 11i along b and −4.4 + 7.0i along c. Depending on the polarisation, it reflects 68% along a, 63% along b and 54% along c, a contrast of 15 points by the unrounded values.", "Between 0.5 and 5 eV, a small sphere of it in water absorbs with its most prominent peak at 4.48 eV, where its cross-section for each volume is 110 μm² per μm³ and ε is −1.8 + 2.0i for the polarisation that absorbs most. The sphere's plasmon needs ε₁ near −3.5 and a small ε₂.", "From 6.80 eV to 8 eV, the highest that is looked at, ε₁ is negative for one polarisation and positive for another, and that is the widest of several such stretches. But to count as hyperbolic it has to be larger in size than ε₂ in both, and no such range is 0.05 eV wide. Within that stretch it comes nearest at 7.12 eV, where ε is 0.22 + 1.1i along a, −0.26 + 1.3i along b and −0.14 + 1.3i along c."]}, "run_times": {"this_property": ["r²SCAN single point with independent-particle optics (8 atoms, 196 k-points, 98-point k-mesh for the optics, 152 bands, k·p interpolation between the k-points): 3.0 min on 4 vCPUs (AMD EPYC)."]}}